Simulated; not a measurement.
{"formula": "LiAsF6", "space_group": "R-3", "property": "point defect", "of": {"defect": "S on F's site"}, "method": {"name": "DD-RSH-CAM supercell at one k-point, with the atoms held where r²SCAN left them after a search in PBEsol, and corrected for its size", "program": "VASP 6.6.1, with our DFT code for the band gap and the permittivities, and pydefect 0.10.1 for the correction", "known_error": "Four deep acceptors' levels were 0.4 to 1.2 eV deeper than measured."}, "notes": ["Charges from +3 to −1 were calculated, in a supercell of 64 atoms whose images lie 9.9 Å apart. There, at one mean-value k-point, away from Γ, VASP relaxed 15 defect structures with PBEsol, and then, with r²SCAN, the best at each charge that the defect held. A relaxation stops, often at its first step in the second functional, once it is predicted to gain under 4 meV more in the first or 8 meV in the second, and that gain is counted. One that runs out of steps may have up to 50 meV left. The size correction (after Kumagai and Oba) uses a static permittivity of 4.9 to 5.4 by axis.", "In our tests on seven alkali halides, DD-RSH-CAM's gap was within 0.45 eV of the measured one in five, and 0.8 and 1.3 eV too wide in the two fluorides. So this gap may be too wide, and levels may lie nearer one edge or both than is given.", "The remaining notes are on the crystal's structure and ground state.", "The gap of a halide in r²SCAN is typically 25 to 35% too narrow, by our tests."], "caution": "Some of these results are doubtful; see the notes after them.", "structure": {"cell": {"a": 4.943, "c": 13.069}, "sites": [["Li", "3a", 0, 0, 0], ["As", "3b", 0, 0, 0.5], ["F", "18f", 0.0289, 0.4009, 0.2435]], "relaxed_in": "r²SCAN", "starting_structure": "a calculated one from the Materials Project"}, "values": {"host_band_gap_eV": 13.55, "stable_charges": [3, 1, 0, -1], "further_charges_may_be_stable": true, "transition_levels": [{"charges": "+3/+1", "above_valence_band_eV": 5.97, "below_conduction_band_eV": 7.58}, {"charges": "+1/0", "above_valence_band_eV": 7.19, "below_conduction_band_eV": 6.36}, {"charges": "0/-1", "above_valence_band_eV": 9.57, "below_conduction_band_eV": 3.98}]}, "ground_state": {"method": "r²SCAN", "program": "our DFT code", "energy_above_hull_meV_per_atom": 0, "magnetic_order": "none"}, "repeats": [{"of": "the study of a defect in DD-RSH-CAM", "report": ["Our DFT code repeated one DD-RSH-CAM run for each charge that counts, on the structure that was picked from VASP's runs, with its own PAW files. Counting from the valence-band top, it has (+3/+1) at 6.00 eV (5.97 eV); (+1/0) at 7.20 eV (7.19 eV); (0/−1) at 9.57 eV (9.57 eV). VASP's values are in brackets. The gap, the step from the supercell's k-point to the true valence-band top and the permittivity weren't repeated. Our DFT code's orbitals weren't examined, so VASP's runs decide which states count."], "run_times": {"this_calculation": ["Our DFT code, DD-RSH-CAM single point, 6 runs (64 atoms, 1 k-point): from 1.8 min (charged cell) to 5.7 min (spin-polarised) on 16 vCPUs (Intel Xeon), summing to 20 min.", "pydefect, finite-size charge corrections, 4 runs: 2 s each on 4 vCPUs (AMD EPYC), summing to 8 s.", "Our DFT code, r²SCAN single point with band energies (8 atoms, 6×6×6 k-mesh, bands at 26 k-points): 11 s on 4 vCPUs (Intel Xeon).", "Together these used 5.3 vCPU-hours."]}}], "notes_on_the_results": {"notes": ["VASP then ran DD-RSH-CAM on five of the defect's structures and on the perfect cell, with the atoms held. Those are the states that were stable in r²SCAN or might become so, and the hybrid hasn't tested any other charge. The valence-band top is the perfect cell's highest level, moved by r²SCAN's step from its k-point to the true top, and the gap of 13.6 eV is DD-RSH-CAM's by our DFT code. DD-RSH-CAM's share of exact exchange falls from 100% at short range to 50% at long range, which is the inverse of the crystal's electronic permittivity, and is half way between at 0.3 Å.", "As the Fermi level rises through the gap, the defect's charge goes from +3 to +1, then 0, then −1. (+3/+1) lies 5.97 eV above the valence-band top and 7.58 eV below the conduction-band bottom. It takes more than one electron at once, but there the charge +2 lies 0.05 eV higher, so near that a negative U isn't shown. (+1/0) lies 7.19 eV above the valence-band top and 6.36 eV below the conduction-band bottom. (0/−1) lies 9.57 eV above the valence-band top and 3.98 eV below the conduction-band bottom.", "Counting from the valence-band top, the study from r²SCAN's energies, in HSE06's gap of 8.4 eV, has (+3/+2) at 2.51 eV; (+2/+1) at 2.86 eV; (+1/0) at 3.69 eV; (0/−1) at 6.07 eV. That puts (+3/+2) 5.87 eV, (+2/+1) 5.52 eV, (+1/0) 4.69 eV and (0/−1) 2.31 eV below HSE06's conduction-band bottom.", "At a charge of −1, it has 1 As at 2.09 Å and 1 Li at 2.33 Å, where F had 1 As at 1.74 Å and 1 Li at 2.02 Å, and lies 0.5 Å off the site. At a charge of 0, with one unpaired electron and 89% of the atoms' spin on one S, it has 1 As at 2.19 Å and 1 Li at 2.40 Å, where F had 1 As at 1.74 Å and 1 Li at 2.02 Å, and lies 0.5 Å off the site. At a charge of +1, it has 1 F at 1.67 Å, where F had 1 As at 1.74 Å and 1 Li at 2.02 Å (of which 1 Li is now 2.82 Å away and 1 As is now 2.18 Å away), and lies 0.8 Å off the site. At a charge of +3, it has 2 F at 1.58 Å, where F had 1 As at 1.74 Å and 1 Li at 2.02 Å (of which 1 Li is now 3.07 Å away and 1 As is now 2.47 Å away), and lies 1.1 Å off the site, and 2 F atoms have moved 0.8 to 0.9 Å towards the defect's site.", "At a charge of +3, DD-RSH-CAM leaves a force of 3.6 eV/Å, net of any in the perfect cell, on an atom, so that state might gain up to some tenths of an eV by relaxing.", "At a charge of +3 at least one starting structure didn't settle, or rearranged the whole cell, and is left out.", "No charge more positive than +3 was calculated, though it may reach one, so a level may be missing. Only the nearest neighbours are listed, so longer bonds may be left out."]}, "run_times": {"this_property": ["Our DFT code, r²SCAN DFPT permittivity and Born charges with their ground state (8 atoms, 100 k-points, further k-points of its own for the field's response): 10 s on 4 vCPUs (AMD EPYC).", "Our DFT code, RPA@r²SCAN dielectric matrix at one q-point with its ground state (8 atoms, 9 k-points, 827 empty bands, 150 eV screening cutoff): 22 s on 4 vCPUs (Intel Xeon).", "Our DFT code, DD-RSH-CAM single point (8 atoms, 4×4×4 k-mesh): 17 s on 16 vCPUs (Intel Xeon).", "Our DFT code, DD-RSH-CAM's screened stand-in single point with band energies (8 atoms, 4×4×4 k-mesh, bands at 2 k-points): 18 s on 16 vCPUs (Intel Xeon).", "Our DFT code, r²SCAN single point (8 atoms, 100 k-points): 5 s on 4 vCPUs (Intel Xeon).", "Our DFT code, HSE06 single point with band energies (8 atoms, 4×4×4 k-mesh, bands at 2 k-points): 12 s on 16 vCPUs (Intel Xeon).", "Our DFT code, r²SCAN single point with band energies (8 atoms, 6×6×6 k-mesh, bands at 4 k-points): 7 s on 4 vCPUs (Intel Xeon).", "Our DFT code, r²SCAN DFPT Γ-point phonons, permittivity and Born charges with their ground state (8 atoms, 100 k-points, further k-points of its own for the field's response): 9 s on 16 vCPUs (AMD EPYC).", "pydefect, finite-size charge corrections, 20 runs: 2 to 3 s each on 4 vCPUs (AMD EPYC), summing to 57 s.", "Its runs, timed or not, include those on the perfect crystal, and the semilocal search for the defect's structures."]}}